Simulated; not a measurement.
{"formula": "NbNiGa", "space_group": "F-43m", "property": "band gap", "method": {"name": "HSE06, without phonons or spin–orbit coupling, but for the values that name the coupling", "program": "dft", "known_error": "In our tests on eight compounds of Cr, Fe, Co or Ni without moments, HSE06's gap was always wider than the measured one, by 0.5 to 2.3 eV, about as much as it lay above plain r²SCAN's."}, "structure": {"cell": {"a": 5.71}, "sites": [["Nb", "4a", 0, 0, 0], ["Ni", "4c", 0.25, 0.25, 0.25], ["Ga", "4b", 0.5, 0.5, 0.5]], "relaxed_in": "r²SCAN", "starting_structure": "a calculated one from the Alexandria database"}, "values": {"band_gap_eV": 0.21, "gap_type": "direct", "valence_top_at": "X", "conduction_bottom_at": "X", "least_direct_gap_eV": 0.21, "band_gap_with_spin_orbit_eV": 0.16}, "ground_state": {"method": "r²SCAN", "program": "dft", "energy_above_hull_meV_per_atom": 0, "band_gap_eV": 0.33, "magnetic_order": "none"}, "notes_on_the_results": {"notes": ["The gap with spin–orbit coupling is HSE06's, less the 0.05 eV that the coupling takes from the gap in r²SCAN on this structure."]}, "run_times": {"this_property": ["HSE06 single point with band energies (3 atoms, 7×7×7 k-mesh, bands at 2 k-points): 13 s on 16 vCPUs (AMD EPYC).", "r²SCAN+SOC single point with band energies (3 atoms, 7×7×7 k-mesh, with a search for the band edges over many further k-points): 11 s on 4 vCPUs (AMD EPYC).", "Together these used 4.2 vCPU-minutes.", "Of these, the runs added for a study of the band edges with spin–orbit coupling (methods run: r²SCAN+SOC) used 44 vCPU-seconds.", "A calculation may also rest on runs that weren't added for it."]}}